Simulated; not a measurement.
{"formula": "TiVTe4", "space_group": "C2/m", "property": "altermagnetism and spin splitting", "method": {"name": "r²SCAN+rVV10", "program": "dft", "known_error": "Its classing of a given order agreed with a second analysis for all 137 antiferromagnets in our tests, so it is as sure as the calculated order and structure."}, "notes": ["The values leave out spin–orbit coupling.", "The remaining notes are on the crystal's structure and ground state.", "r²SCAN+rVV10 can give a metal moments that are too large, or that the real one lacks, and can choose the wrong order."], "caution": "The crystal's structure or ground state is in some doubt; see the notes after the results.", "values": {"is_altermagnet": false, "largest_spin_moment_within_a_sphere_μB": 1.68}, "structure": {"cell": {"a": 14.683, "b": 3.724, "c": 6.493, "beta": 115.92}, "sites": [["Ti", "2a", 0, 0, 0], ["V", "2d", 0, 0.5, 0.5], ["Te", "4i", 0.1275, 0, 0.4625], ["Te", "4i", 0.371, 0, 0.0393]], "relaxed_in": "r²SCAN+rVV10", "starting_structure": "a calculated one from the Alexandria database"}, "ground_state": {"method": "r²SCAN+rVV10", "program": "dft", "energy_above_hull_meV_per_atom": 48, "magnetic_order": "antiferromagnetic", "kind_of_order_is_decided_in_this_method": false}, "notes_on_the_results": {"notes": ["In the calculated order, spins are parallel out to 7.48 Å, and opposed in all of the V–V pairs at 7.57 Å and in all at 7.61 Å. The real crystal's pattern can be another.", "It isn't an altermagnet, since a translation takes one spin's atoms to the other's, which makes the two spins' bands the same at every k-point. None of the orders that were searched is one.", "The remaining notes are on the crystal's structure and ground state.", "The magnetic order is undecided, since the lowest states are too close to rank with confidence."]}}